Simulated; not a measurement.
{"series": "Zr on Zn in MgZnO₂", "what_changes": "the dopant's concentration, and with it the shape of its ordered array", "about": "These values are gathered from the members' own records, and the series may have further members that aren't given here. A pair of members is compared in the methods that have both. The methods disagree on it if two put it in opposite orders, each by more than any stated margin, and it's otherwise too close to tell if one is within that margin. Signs are counted likewise. A percentage is null where the mean size is within the margin. Agreement between methods doesn't show that they're right.", "quantities": [{"quantity": "free electrons for each dopant, with holes negative", "methods_and_checks": ["Plane-wave PAW calculations in VASP 6.6.1 (our patched build) of ordered supercells with the undoped lattice, on r²SCAN's structures (with rVV10 in a layered host), with no spin–orbit coupling. Our own script unfolds their bands onto the host's."], "members": [{"member": "3.12% of the Zn sites (6.6×10²⁰ cm⁻³)", "note": "Another site or form lies close, and the other methods might prefer it. In r²SCAN, TASK and LAK its effect on the Fermi level is uncertain.", "r²SCAN": 2.0, "TASK": 2.0, "LAK": 2.0}, {"member": "6.25% of the Zn sites (1.3×10²¹ cm⁻³)", "note": "In HSE06, r²SCAN, TASK and LAK a band edge isn't well defined.", "HSE06": 0.0, "r²SCAN": 0.0, "TASK": 0.0, "LAK": 0.0}, {"member": "12.5% of the Zn sites (2.6×10²¹ cm⁻³)", "note": "Here the host is distorted throughout the cell, which changes its bands too. In HSE06, r²SCAN, TASK and LAK a band edge isn't well defined.", "HSE06": 0.0, "r²SCAN": 0.0, "TASK": 0.0, "LAK": 0.0}], "agreement": {"margin": 0.15, "all methods": {"on_each_member's_sign": {"agree": 1, "disagree": 0, "too_close_to_tell": 2}, "on_each_pair's_order": {"agree": 2, "disagree": 0, "too_close_to_tell": 1}}, "TASK against r²SCAN": {"on_each_member's_sign": {"agree": 1, "disagree": 0, "too_close_to_tell": 2}, "on_each_pair's_order": {"agree": 2, "disagree": 0, "too_close_to_tell": 1}, "mean_difference": 0.0, "mean_absolute_difference_as_percent_of_the_mean_size": 0.0, "mean_absolute_difference_in_changes_between_members_as_percent_of_their_mean_size": 0.0}, "LAK against r²SCAN": {"on_each_member's_sign": {"agree": 1, "disagree": 0, "too_close_to_tell": 2}, "on_each_pair's_order": {"agree": 2, "disagree": 0, "too_close_to_tell": 1}, "mean_difference": 0.0, "mean_absolute_difference_as_percent_of_the_mean_size": 0.0, "mean_absolute_difference_in_changes_between_members_as_percent_of_their_mean_size": 0.0}, "HSE06 against r²SCAN": {"on_each_member's_sign": {"agree": 0, "disagree": 0, "too_close_to_tell": 2}, "on_each_pair's_order": {"agree": 0, "disagree": 0, "too_close_to_tell": 1}, "mean_difference": 0.0, "mean_absolute_difference_as_percent_of_the_mean_size": null, "mean_absolute_difference_in_changes_between_members_as_percent_of_their_mean_size": null}}}, {"quantity": "the gap between the cell's own filled and empty bands, at the undoped lattice, in eV", "methods_and_checks": ["Plane-wave PAW calculations in VASP 6.6.1 (our patched build) of ordered supercells with the undoped lattice, on r²SCAN's structures (with rVV10 in a layered host), with no spin–orbit coupling. Our own script unfolds their bands onto the host's. It's over the k-points that were run, and counts the dopant's own bands. It's negative where they overlap, and isn't given where the carriers are clearly free or a band is partly filled."], "members": [{"member": "3.12% of the Zn sites (6.6×10²⁰ cm⁻³)", "note": "Another site or form lies close, and the other methods might prefer it. In r²SCAN, TASK and LAK its effect on the Fermi level is uncertain."}, {"member": "6.25% of the Zn sites (1.3×10²¹ cm⁻³)", "note": "In HSE06, r²SCAN, TASK and LAK a band edge isn't well defined.", "HSE06": 1.178, "r²SCAN": 0.818, "TASK": 1.205, "LAK": 0.849}, {"member": "12.5% of the Zn sites (2.6×10²¹ cm⁻³)", "note": "Here the host is distorted throughout the cell, which changes its bands too. In HSE06, r²SCAN, TASK and LAK a band edge isn't well defined.", "HSE06": 2.568, "r²SCAN": 1.914, "TASK": 2.765, "LAK": 2.029}], "agreement": {"margin": 0.01, "all methods": {"on_each_member's_sign": {"agree": 2, "disagree": 0}, "on_each_pair's_order": {"agree": 1, "disagree": 0}}, "r²SCAN against HSE06": {"on_each_member's_sign": {"agree": 2, "disagree": 0}, "on_each_pair's_order": {"agree": 1, "disagree": 0}, "mean_difference": -0.507, "mean_absolute_difference_as_percent_of_the_mean_size": 27.1, "mean_absolute_difference_in_changes_between_members_as_percent_of_their_mean_size": 21.2}, "TASK against HSE06": {"on_each_member's_sign": {"agree": 2, "disagree": 0}, "on_each_pair's_order": {"agree": 1, "disagree": 0}, "mean_difference": 0.112, "mean_absolute_difference_as_percent_of_the_mean_size": 6.0, "mean_absolute_difference_in_changes_between_members_as_percent_of_their_mean_size": 12.2}, "LAK against HSE06": {"on_each_member's_sign": {"agree": 2, "disagree": 0}, "on_each_pair's_order": {"agree": 1, "disagree": 0}, "mean_difference": -0.434, "mean_absolute_difference_as_percent_of_the_mean_size": 23.2, "mean_absolute_difference_in_changes_between_members_as_percent_of_their_mean_size": 15.1}}}, {"quantity": "the lattice's mean linear strain over the dopants' density, in Å³", "methods_and_checks": ["r²SCAN in VASP 6.6.1 (our patched build): the stress of an ordered supercell, relaxed at the undoped lattice, over the host's stiffness. Against measured lattices, for 17 dopants in Si, Ge, diamond, GaAs, GaSb and two oxides, the median error in the strain over the dopants' density was 0.25 Å³, or 9%, with every sign right, which passed our check. In those oxides, Nb's in SrTiO₃ was 1% too large, and Sn's in In₂O₃ 37% too small. It has no layered host."], "members": [{"member": "3.12% of the Zn sites (6.6×10²⁰ cm⁻³)", "note": "Another site or form lies close, and the other methods might prefer it. In r²SCAN, TASK and LAK its effect on the Fermi level is uncertain.", "r²SCAN": 5.79}, {"member": "6.25% of the Zn sites (1.3×10²¹ cm⁻³)", "note": "In HSE06, r²SCAN, TASK and LAK a band edge isn't well defined.", "r²SCAN": 5.26}, {"member": "12.5% of the Zn sites (2.6×10²¹ cm⁻³)", "note": "Here the host is distorted throughout the cell, which changes its bands too. In HSE06, r²SCAN, TASK and LAK a band edge isn't well defined.", "r²SCAN": 3.38}]}]}